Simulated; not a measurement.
{"formula": "Na3AlP2", "space_group": "Ibam", "property": "surface energy and band edges", "of": {"face": "(1 1 0)", "termination": "half a plane of Na, with Na at 0.73 Å beneath it as cut"}, "method": {"name": "r²SCAN on a slab, with HSE06 for the band edges that are marked so", "program": "dft", "known_error": "In our tests on ten faces, ionisation energies were on average 0.4 eV off in HSE06 and 0.8 in r²SCAN, and up to 1.1 and 1.7 too low (MgO), and seven faces' affinities 0.3 and 0.4 eV off on average, and up to 0.9 and 1.2; the surface energy is untested."}, "notes": ["The band edges are the crystal's own, and leave out the face's states in the gap.", "The cut leaves half of one plane on each side, and a face that ends in a whole plane can have very different values.", "The cut breaks 13.5 Na–P (2.85 to 2.87 Å) bonds per nm², for the two new faces together.", "The slab is bare and stoichiometric. A learned potential (PET-OMat) chose its cut and starting positions, from which r²SCAN relaxed it, with its middle held. A reconstruction may have been missed.", "The remaining notes are on the crystal's structure and ground state.", "The gap in r²SCAN is typically 20 to 30% too narrow, by our tests."], "caution": "Some of these results are doubtful; see the notes after them.", "structure": {"cell": {"a": 6.758, "b": 13.198, "c": 6.003}, "sites": [["Na", "4a", 0, 0, 0.25], ["Na", "8j", 0.1881, 0.3091, 0], ["Al", "4b", 0.5, 0, 0.25], ["P", "8j", 0.1975, 0.6013, 0]], "relaxed_in": "r²SCAN", "starting_structure": "a measured one from the Crystallography Open Database", "slab": {"atoms": 36, "thickness_A": 18.0, "surface_cell": {"a": 6.0, "b": 8.0, "gamma": 68.0}}}, "values": {"surface_energy_J_per_m2": 0.54, "ionisation_energy_eV": 2.46, "electron_affinity_eV": 0.59, "ionisation_energy_hse06_eV": 2.74, "electron_affinity_hse06_eV": 0.55, "gap_at_face_eV": 1.26, "empty_surface_states_below_conduction_bottom_eV": 0.62, "tensile_surface_stress_averaged_over_directions_N_per_m": 0.2, "outer_atoms_move_out_from_slab_middle_A": {"Na": -0.34}}, "ground_state": {"method": "r²SCAN", "program": "dft", "energy_above_hull_meV_per_atom": 0, "magnetic_order": "none"}, "notes_on_the_results": {"notes": ["The lowest of the face's empty states lies only 1.20 eV under the vacuum level, and so may reach well outside the face."]}, "run_times": {"this_property": ["The learned potential PET-OMat, first guess at the structure, which DFT may not use (12 atoms): 10 s on 4 vCPUs (AMD EPYC).", "The learned potential PET-OMat, screening and relaxations of candidate slabs, 3 runs (at most 128 atoms): from 80 s (1 face) to 5.9 min (12 faces) on 16 vCPUs (AMD EPYC), summing to 8.7 min.", "r²SCAN relaxation in a fixed cell, 7 runs (cell with vacuum): from 8 s (24 atoms, 9 k-points, 4 steps) to 30 s (36 atoms, 6 k-points, 9 steps) on 16 vCPUs (AMD EPYC), summing to 2.0 min.", "r²SCAN single point, 7 runs: from 8 s (12 atoms, 48 k-points) to 24 s (36 atoms, 12 k-points, cell with vacuum) on 4 vCPUs, summing to 95 s.", "r²SCAN single point, 6 runs (cell with vacuum): from 10 s (36 atoms, 4 k-points) to 24 s (60 atoms, 9 k-points) on 16 vCPUs (AMD EPYC), summing to 86 s.", "r²SCAN single point with band energies, 3 runs (cell with vacuum): from 19 s (36 atoms, 12 k-points, bands at 16 k-points) to 55 s (60 atoms, 9 k-points, bands at 17 k-points) on 16 vCPUs (AMD EPYC), summing to 1.7 min.", "r²SCAN single point with band energies (12 atoms, 32 k-points, bands at 1 k-point): 7 s on 4 vCPUs (AMD EPYC).", "HSE06 single point with band energies (12 atoms, 32 k-points, bands at 3 k-points): 13 s on 16 vCPUs (AMD EPYC).", "HSE06 single point, 3 runs (4 k-points, cell with vacuum): from 16 s (24 atoms) to 43 s (36 atoms) on 16 vCPUs (AMD EPYC), summing to 80 s.", "Together these used 4.2 vCPU-hours.", "These runs were for 4 cuts of its faces together."]}}